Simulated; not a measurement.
{"formula": "Ba2LaRuO6", "space_group": "R-3", "property": "dielectric response", "method": {"name": "r²SCAN finite displacements for the vibrations and the Born charges, by forces and Berry phases, and HSE06 perturbation theory for the electronic permittivity, at 0 K, in its magnetic order and averaged over that order's domains", "program": "dft", "known_error": "In our tests of this method on magnetic insulators in which HSE06 gave a value, most of them with a U, the electronic permittivity was typically 5% from the measured one (12 crystals, whose mean errors reached 10%), and the static one typically 7% (15, many measured at room temperature, whose mean errors reached 21%), but no tested crystal had a moment on a 4d or 5d metal."}, "notes": ["Perturbation theory here doesn't take r²SCAN with spin, so the electronic permittivity is HSE06's, on the same structure.", "The indices and the reflectance, at normal incidence, hold well below the gap and above the vibrations, and the polarisability is by Clausius and Mossotti's relation. A single permittivity is a mean over directions, and the single index and the reflectance follow from the mean electronic permittivity. The principal indices are listed lowest first, and the birefringence is their spread.", "Tensors have x along a and y in the plane of a and b, and a Born tensor is that of the atom at its site's listed position, with a row for each direction of the field.", "The listed frequencies are harmonic, at Γ and transverse, with each degenerate set given once. Stability away from Γ wasn't calculated.", "The remaining notes are on the crystal's structure and ground state.", "A measured crystal that otherwise matches it is reported with a distortion to a lower symmetry, which the calculated one lacks.", "r²SCAN can choose the wrong magnetic order, or give one to a crystal that really has none."], "caution": "Some of these results are doubtful; see the notes after them.", "structure": {"cell": {"a": 6.085, "c": 14.678}, "sites": [["Ba", "6c", 0, 0, 0.2519], ["La", "3a", 0, 0, 0], ["Ru", "3b", 0, 0, 0.5], ["O", "18f", 0.0334, 0.4721, 0.2434]], "relaxed_in": "r²SCAN", "starting_structure": "a calculated one from the Materials Project"}, "values": {"static_permittivity": 28.6, "electronic_permittivity": 4.99, "ionic_permittivity": 23.6, "refractive_index": 2.23, "principal_refractive_indices": [2.23, 2.237, 2.237], "birefringence": 0.007, "reflectance_below_the_gap": 0.146, "electronic_polarisability_Å3_per_formula_unit": 21.4, "static_permittivity_tensor": [[26.7, 0, 0], [0, 26.7, 0], [0, 0, 32.3]], "electronic_permittivity_tensor": [[5.0, 0, 0], [0, 5.0, 0], [0, 0, 4.97]], "born_charges_e": [{"site": "Ba", "mean": 2.71, "tensor": [[2.73, 0.06, 0], [-0.06, 2.73, 0], [0, 0, 2.65]]}, {"site": "La", "mean": 5.49, "tensor": [[5.59, -0.45, 0], [0.45, 5.59, 0], [0, 0, 5.31]]}, {"site": "Ru", "mean": 6.22, "tensor": [[6.2, 0.04, 0], [-0.04, 6.2, 0], [0, 0, 6.27]]}, {"site": "O", "mean": -2.85, "tensor": [[-3.25, -0.96, 1.28], [-1.06, -2.5, 0.9], [1.33, 0.9, -2.81]]}], "infrared_active_frequencies_cm-1": [93, 110, 173, 180, 232, 269, 336, 344, 482, 491], "permittivity_that_each_adds": [4.41, 4.26, 2.82, 6.38, 0.07, 0.07, 0.58, 1.48, 1.26, 2.28], "other_optical_frequencies_cm-1": [44, 88, 106, 148, 341, 354, 518, 738], "highest_polar_longitudinal_frequency_cm-1": 694}, "ground_state": {"method": "r²SCAN", "program": "dft", "energy_above_hull_meV_per_atom": 0, "magnetic_order": "antiferromagnetic"}, "notes_on_the_results": {"notes": ["Of the 23.6 that the ions add to the mean permittivity, 6.38 comes from the vibration at 180 cm⁻¹ (kinetic energy 59% La and 32% O), 4.41 from that at 93 cm⁻¹ (53% Ba, 23% O, 14% Ru and 10% La) and 4.26 from that at 110 cm⁻¹ (54% Ba, 16% O, 15% Ru and 15% La). The polar vibrations' mean frequency, weighted by what each adds and taken over inverse squares, is 141 cm⁻¹.", "The lowest optical vibration's kinetic energy is 91% O, and the highest one's 100% O.", "Where the gap without exact exchange is narrow or closed, as it is here, HSE06's electronic permittivity can be far off.", "The structure's symmetry forbids piezoelectricity.", "For comparison, the crystal was relaxed again and calculated wholly in PBEsol, with a U of 3.5 eV on Ru. Its volume there is 2.3% smaller, and its space group is C2/m. Its gap on the k-mesh is then 1.27 eV. That gives a mean electronic permittivity of 6.08 and a static one of 28.2, with the lowest vibration at 54 cm⁻¹. That relaxation, and any run in PBEsol with phonons or Berry phases, count in this record's times, but not in its values.", "The remaining notes are on the crystal's structure and ground state.", "Without a U, the gap in r²SCAN of a compound with moments on an open d shell can be several times too narrow.", "The ground state leaves out spin–orbit coupling, which is strong on Ru, and can change or remove the moments, and with them the order and any gap."]}, "run_times": {"this_property": ["r²SCAN finite-difference Γ-point phonons with their ground state (20 atoms, 72 k-points, spin-polarised): 20 min on 16 vCPUs (Intel Xeon).", "r²SCAN single point with Berry-phase polarisation, 31 runs (20 atoms, 180 k-points, spin-polarised): 30 s to 2.5 min each on 16 vCPUs, summing to 46 min.", "HSE06 single point (20 atoms, 24 k-points, spin-polarised): 63 s on 16 vCPUs (Intel Xeon).", "HSE06 DFPT permittivity and Born charges with their ground state (20 atoms, 24 k-points, further k-points of its own for the field's response, spin-polarised): 12 min on 32 vCPUs (Intel Xeon).", "PBEsol+U single point (20 atoms, 36 k-points, spin-polarised): 23 s on 4 vCPUs (AMD EPYC).", "PBEsol+U relaxation, 3 runs (20 atoms, spin-polarised): from 12 s (36 k-points, 2 steps) to 26 s (120 k-points, 2 steps) on 16 vCPUs (AMD EPYC), summing to 60 s.", "PBEsol+U single point with band energies, 3 runs (20 atoms, 120 k-points, spin-polarised): from 21 s (bands at 15 k-points) to 34 s (bands at 131 k-points) on 16 vCPUs (AMD EPYC), summing to 78 s.", "PBEsol+U DFPT Γ-point phonons, permittivity and Born charges with their ground state (20 atoms, 72 k-points, further k-points of its own for the field's response, spin-polarised): 5.5 min on 16 vCPUs (Intel Xeon).", "Together these used 26 vCPU-hours."]}}